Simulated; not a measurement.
{"formula": "LuTiO3", "space_group": "Cc", "property": "surface energy and band edges", "of": {"face": "(3 1 0)", "terminations": ["Ti2O3, with 2 O at 0.18 Å and O at 0.32 Å beneath it as cut", "Ti2O3, with 2 O at 0.21 Å and TiO at 0.35 Å beneath it as cut"]}, "method": {"name": "r²SCAN+U (U = 1.4 eV on Ti) on a slab", "program": "dft", "known_error": "We haven't tested such a face's values against measurement."}, "notes": ["The slab was started in the crystal's magnetic order, and no other was tried at the face.", "The moments are sizes, for each element's outermost atoms, however deep those lie. Each is within a sphere whose radius is about 0.4 of its atom's shortest bond, so a change in that bond at the face changes the value by that alone.", "The slab's two sides differ, so its energy and stress are their means, and any pair of numbers is in the order of the terminations.", "The slab is bare and stoichiometric. A learned potential (PET-OMat) chose its cut and starting positions, from which r²SCAN+U relaxed it, with its middle held. A reconstruction may have been missed.", "The remaining notes are on the crystal's structure and ground state.", "r²SCAN+U can choose the wrong magnetic order, or give one to a crystal that really has none.", "A U can give moments to a compound with one d electron that really has none, as it does the metal SrVO₃, and VO₂, whose ions really pair."], "caution": "Some of these results are doubtful; see the notes after them.", "structure": {"cell": {"a": 10.385, "b": 5.989, "c": 11.792, "beta": 90.39}, "sites": [["Lu", "4a", 0, 0.0035, 0], ["Lu", "4a", 0.1619, 0.4967, 0.4563], ["Lu", "4a", 0.328, 0.0053, 0.0021], ["Ti", "4a", 0.1852, 0.1874, 0.7325], ["Ti", "4a", 0.3307, 0.384, 0.2326], ["Ti", "4a", 0.4721, 0.1896, 0.7332], ["O", "4a", 0.0061, 0.0061, 0.7134], ["O", "4a", 0.0082, 0.347, 0.0707], ["O", "4a", 0.1553, 0.4873, 0.2599], ["O", "4a", 0.1634, 0.1467, 0.9023], ["O", "4a", 0.1647, 0.1937, 0.561], ["O", "4a", 0.317, 0.357, 0.0684], ["O", "4a", 0.3311, 0.0185, 0.2086], ["O", "4a", 0.346, 0.3199, 0.3925], ["O", "4a", 0.4795, 0.1804, 0.8968]], "relaxed_in": "r²SCAN+U (U = 1.4 eV on Ti)", "starting_structure": "a guess, made by putting other elements into another crystal's structure, and relaxing or resizing it with learned potentials", "slab": {"atoms": 180, "thickness_A": 18.0, "surface_cell": {"a": 10.38, "b": 11.79, "gamma": 90.2}}}, "values": {"mean_surface_energy_J_per_m2": 0.98, "ionisation_energy_eV": null, "electron_affinity_eV": null, "mean_tensile_surface_stress_averaged_over_directions_N_per_m": 0.8, "outer_atoms_move_out_from_slab_middle_A": [{"Ti": -0.33, "O": -0.1}, {"O": {"least": -0.16, "greatest": -0.04}, "Ti": -0.34}], "moment_within_spheres_of_topmost_atoms_μB": [{"Ti": 0.56}, {"Ti": 0.56}], "their_moment_within_spheres_in_the_crystal_μB": [{"Ti": {"least": 0.02, "greatest": 0.64}}, {"Ti": 0.01}]}, "ground_state": {"method": "r²SCAN+U", "program": "dft", "energy_above_hull_meV_per_atom": 21, "magnetic_order": "ferromagnetic", "kind_of_order_is_decided_in_this_method": false}, "notes_on_the_results": {"notes": ["Those differ slightly, which adds to the error of any difference between the runs, and can by itself fail a check.", "Once relaxed, the slab seems to have an electric field inside, which tilts its levels from one face to the other. So its levels are unreliable, and aren't given as values.", "The slab has a gap of at most 0.3 eV. That may be because its faces have states of their own or charge passes between them, but also because its d or f electrons have filled other orbitals than in the crystal, so all its values are doubtful.", "The cut breaks 9.8 Lu–O (2.19 to 2.32 Å), 4.9 Ti–O (1.94 to 2.20 Å) and 3.3 Ti–Ti (2.95 to 2.98 Å) bonds per nm², for the two new faces together.", "In the slab's middle, the orbitals that have a U started from the crystal's own filling. Near its faces they went on from a thinner slab's, which had started from that too. The free atoms were slightly shaken. Some or all of the outer Ti ions ended in another filling than the crystal's. The outer ions' other fillings weren't searched, and one may lie lower.", "The remaining notes are on the crystal's structure and ground state.", "The crystal lies 21 meV per atom above another structure of this formula, one from the Materials Project in space group Pnma.", "The magnetic order is undecided, since the lowest states are too close to rank with confidence."]}, "run_times": {"this_property": ["The learned potential PET-OMat, first guess at the structure, which DFT may not use (30 atoms): 10 s on 4 vCPUs (AMD EPYC).", "The learned potential PET-OMat, screening and relaxations of candidate slabs, 9 runs: from 10 s (at most 96 atoms) to 7.4 min (at most 96 atoms, 11 faces) on 16 vCPUs (AMD EPYC), summing to 23 min.", "r²SCAN+U single point, 16 runs (spin-polarised): from 48 s (30 atoms, 75 k-points) to 30 min (180 atoms, 9 k-points, cell with vacuum) on 16 vCPUs (Intel Xeon), summing to 2.8 h.", "r²SCAN+U single point, 4 runs (spin-polarised, cell with vacuum): from 14 min (90 atoms, 50 k-points) to 2.7 h (180 atoms, 30 k-points) on 32 vCPUs (Intel Xeon), summing to 6.8 h.", "r²SCAN+U single point, 4 runs (spin-polarised, cell with vacuum): from 84 min to 2.6 h (both of those: 150 atoms, 15 k-points) on 32 vCPUs (Intel Xeon), summing to 8.3 h.", "r²SCAN+U single point (60 atoms, 25 k-points, spin-polarised, cell with vacuum): 54 min on 16 vCPUs (Intel Xeon).", "r²SCAN+U relaxation in a fixed cell, 5 runs (spin-polarised): from 4.8 min (30 atoms, 108 k-points, 6 steps) to 69 min (120 atoms, 6 k-points, cell with vacuum, 28 steps) on 16 vCPUs (Intel Xeon), summing to 2.2 h.", "r²SCAN+U relaxation in a fixed cell, 3 runs (spin-polarised, cell with vacuum): from 22 min (90 atoms, 8 k-points, 17 steps) to 45 min (180 atoms, 6 k-points, 9 steps) on 32 vCPUs (Intel Xeon), summing to 96 min.", "r²SCAN+U single point with band energies, 3 runs (spin-polarised): from 28 s (30 atoms, 24 k-points, bands at 1 k-point) to 17 min (180 atoms, 9 k-points, bands at 14 k-points, cell with vacuum) on 16 vCPUs, summing to 18 min.", "r²SCAN+U single point, out of memory (150 atoms, 50 k-points, spin-polarised, cell with vacuum): 31 s on 32 vCPUs (Intel Xeon).", "HSE06 single point with band energies (30 atoms, 24 k-points, bands at 3 k-points, spin-polarised): 2.2 min on 16 vCPUs (AMD EPYC).", "Together these used 643 vCPU-hours.", "These runs were for 8 cuts of its faces together."]}}